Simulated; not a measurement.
{"formula": "AgPuF5", "space_group": "C2/c", "property": "relaxed structure and formation energy", "method": {"name": "r²SCAN+U (U = 1 eV on Pu)", "program": "dft", "known_error": "On 18 oxides and halides of Np and Pu in our tests, each left out of the fit of its elements' energies, it missed measured formation enthalpies by 0.04 eV per atom on average, but, partly against estimated enthalpies, it put some halides 0.05 to 0.27 too low."}, "notes": ["DFT took every step of the relaxation. No distortion of lower symmetry was looked for, except any that an order of spins or orbitals brings, so the crystal may be unstable against one.", "The values with spin–orbit coupling rest on a further run, with no atom moved and the spins started along c. All the others leave it out.", "The hull is built from a list of measured and predicted phases of these elements, in the same method. Most of those were relaxed by a learned potential and then loosely by DFT, which in a few left the potential's cell as it was.", "The energies of the metals with a U, and of O₂, F₂ and Cl₂, each have a shift that is fitted to measured formation enthalpies.", "The density takes Pu's mass number as 244.", "A label such as F1 counts that element's sites, in the structure's order.", "The formation energy is relative to fcc Ag, Pu's fitted energy and F₂'s fitted energy.", "Our list of phases has no other structure of this formula, so none was compared.", "The moments on plutonium are the spins alone, without the orbital moment, which opposes the spin and is usually as large or larger. The real moments on plutonium, and their order, may be quite different, or they may vanish.", "Plutonium has no stable isotope, so this crystal is radioactive.", "The formation energy isn't corrected for spin–orbit coupling.", "In our tests on NpO₂ and PuO₂, the gap in r²SCAN+U was 0.9 to 1.4 eV too narrow (against the measured gaps in McCleskey et al., J. Appl. Phys. 113, 013515, 2013).", "r²SCAN+U can choose the wrong magnetic order, or give one to a crystal that really has none."], "caution": "Some of these results are doubtful; see the notes after them.", "structure": {"cell": {"a": 6.502, "b": 7.272, "c": 8.525, "beta": 93.46}, "sites": [["Ag", "4e", 0, 0.4923, 0.25], ["Pu", "4a", 0, 0, 0], ["F", "4e", 0, 0.8871, 0.25], ["F", "8f", -0.146, 0.2132, 0.3648], ["F", "8f", 0.1917, 0.5904, 1.044]], "relaxed_in": "r²SCAN+U (U = 1 eV on Pu)", "before_relaxation": {"source": "a calculated one from the Alexandria database", "space_group": "C2/c", "cell": {"a": 7.686, "b": 9.383, "c": 8.672, "beta": 101.53}, "sites": [["Ag", "4e", 0, 0.4081, 0.25], ["Pu", "4a", 0, 0, 0], ["F", "4e", 0, 0.9315, 0.25], ["F", "8f", 0.023, 0.2138, 0.4311], ["F", "8f", 0.217, 0.4828, 0.9371]]}}, "values": {"formation_energy_eV_per_atom": -3.029, "energy_above_hull_meV_per_atom": 104, "band_gap_eV": 1.35, "gap_is_direct": false, "least_direct_gap_eV": 1.37, "density_g_per_cm3": 7.38, "volume_Å3_per_atom": 14.37, "magnetic_order": "ferromagnetic", "kind_of_order_is_decided_in_this_method": false, "net_moment_μB_per_formula_unit": 4.0, "band_gap_with_spin_orbit_eV": 1.45, "dimensions_of_bonding": 3, "is_polar": false, "nearest_neighbours_Å": {"Pu–F": 2.12, "Ag–F": 2.33}, "neighbours": {"Ag": "9 F (4 at 2.33 to 2.47 and 5 at 2.80 to 2.93 Å) [2 more F at 3.34 Å]", "Pu": "6 F (2 at 2.12, 2 at 2.16 and 2 at 2.28 Å) [PuF₆ octahedron, angles 77 to 103°]", "F1": "2 Pu at 2.28 Å (138° apart) and 1 Ag at 2.87 Å", "F2": "1 Pu at 2.12 Å and 1 Ag at 2.47 Å", "F3": "1 Pu at 2.16 Å and 2 Ag at 2.33 and 2.80 Å"}, "shortest_distances_of_other_pairs_Å": {"Ag–Pu": 3.78}, "lowest_mixture_of_other_formulas": [{"formula": "Ag2PuF6", "space_group": "P-62m", "share_of_atoms": 0.643, "formation_energy_eV_per_atom": -2.712, "structure_is_from": "our own calculations"}, {"formula": "PuF4", "space_group": "C2/c", "share_of_atoms": 0.357, "formation_energy_eV_per_atom": -3.89, "structure_is_from": "the Materials Project"}], "energy_above_that_mixture_meV_per_atom": 104}, "notes_on_the_results": {"notes": ["The crystal's relaxation moved far from the starting structure.", "Through its 9 F, Ag shares edges with 2 Ag and 2 Pu, and corners with 4 Ag and 6 Pu. Through its 6 F, Pu shares edges with 2 Ag, and corners with 6 Ag and 2 Pu (Pu–F–Pu 138°).", "Started from a learned potential's guess instead, DFT relaxes the crystal into another form, which isn't clearly lower.", "The magnetic order is undecided, since the lowest states are too close to rank with confidence.", "Occupations of the f shells' natural orbitals, out of 1 for each spin, with U = 1 eV on Pu: Pu, majority 0.99 × 4, 0.17, 0.12, 0.07 and minority 0.13, 0.10, 0.07, 0.05, 0.03 × 2, 0.01. These 5f orbitals are found without spin–orbit coupling, which would mix them, so the real states are combinations of them.", "The electrons with a U may settle in several states, and this is the lowest that a search found in this cell.", "The band gap is indirect, from the zone-boundary point k = (0.5, 0.5, 0) to a point near k = (0.17, 0, 0.25). Both edges of the gap belong to the majority spin. The least direct gap within one spin lies at a point near k = (0.35, 0, 0.26). Here k is in the reciprocal axes of the conventional cell."]}, "run_times": {"relaxation_and_ground_state": ["The learned potential PET-OMat, first guess at the structure, which DFT may not use (14 atoms): 8 s on 4 vCPUs (AMD EPYC).", "r²SCAN+U single point, 21 runs (14 atoms, spin-polarised): from 29 s (30 k-points, light settings) to 9.5 min (45 k-points) on 4 vCPUs (Intel Xeon), summing to 66 min.", "r²SCAN+U single point, 29 runs (spin-polarised): from 35 s (28 atoms, 24 k-points, light settings) to 15 min (28 atoms, 120 k-points) on 16 vCPUs, summing to 89 min.", "r²SCAN+U single point (28 atoms, 120 k-points, spin-polarised): 10 min on 32 vCPUs (Intel Xeon).", "r²SCAN+U search for the lowest filling of the orbitals, 4 runs (14 atoms, spin-polarised, light settings): from 44 s (15 k-points) to 4.4 min (12 k-points) on 4 vCPUs (Intel Xeon), summing to 9.8 min.", "r²SCAN+U relaxation, 4 runs (14 atoms, spin-polarised): from 68 s (30 k-points, 2 steps) to 8.6 min (24 k-points, 16 steps) on 16 vCPUs (Intel Xeon), summing to 20 min.", "r²SCAN+U relaxation, with its SCF unconverged, 2 runs (14 atoms, spin-polarised): 48 s (30 k-points) and 3.4 min (24 k-points, 12 steps) on 16 vCPUs (Intel Xeon).", "r²SCAN+U single point with band energies, 2 runs (14 atoms, 240 k-points, spin-polarised): 73 s (bands at 108 k-points) and 82 s (bands at 43 k-points) on 16 vCPUs (Intel Xeon).", "r²SCAN+U single point with band energies (14 atoms, 30 k-points, bands at 18 k-points, spin-polarised): 48 s on 4 vCPUs (Intel Xeon).", "r²SCAN+U+SOC single point with band energies (14 atoms, 30 k-points, bands at 18 k-points): 3.0 min on 16 vCPUs (Intel Xeon).", "Together these used 42 vCPU-hours."]}}